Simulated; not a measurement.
{"formula": "AgAu8Ga6", "space_group": "R-3", "property": "plasma frequency and Fermi velocity", "method": {"name": "r²SCAN", "program": "The DFT code and BoltzTraP2 26.3.1", "known_error": "In our tests on 28 metals, its plasma frequencies missed the measured ones by 13% in the median and were mostly too high, most of all in the magnets Fe and FeSn, at 1.7 and 2.6 times the measured."}, "notes": ["BoltzTraP2 interpolated the bands from 8455 irreducible k-points. The sums over the Fermi surface are at 300 K, without spin–orbit coupling. The plasma frequency is Drude's, unscreened. All electrons are taken to have one mean free path λ, which isn't calculated. Correlations that make electrons heavier are left out."], "structure": {"cell": {"a": 7.626, "c": 16.738}, "sites": [["Ag", "3a", 0, 0, 0], ["Au", "6c", 0, 0, 0.3478], ["Au", "18f", 0.0127, 0.3543, 0.4079], ["Ga", "18f", 0.0042, 0.3501, 0.2287]], "relaxed_in": "r²SCAN", "starting_structure": "a calculated one from the Alexandria database"}, "values": {"plasma_frequency_eV": 6.49, "rms_fermi_velocity_1e5_m_per_s": 10.5, "resistivity_times_mean_free_path_1e-16_ohm_m2": 12.8, "lowest_plasma_frequency_eV": 6.37, "highest_plasma_frequency_eV": 6.56, "resistivity_times_mean_free_path_along_best_axis_1e-16_ohm_m2": 12.4, "resistivity_times_mean_free_path_along_worst_axis_1e-16_ohm_m2": 13.6}, "ground_state": {"method": "r²SCAN", "program": "dft", "energy_above_hull_meV_per_atom": 43, "magnetic_order": "none"}, "notes_on_the_results": {"notes": ["The plasma frequency is 6.56 eV in the ab plane and 6.37 along c, with a root mean square of 6.49. On their own k-mesh, these sums have 0.28 states per eV and atom at the Fermi level.", "The resistivity times λ is 12.4 × 10⁻¹⁶ Ω m² in the ab plane and 13.6 along c, with a harmonic mean of 12.8."]}, "run_times": {"this_property": ["r²SCAN single point with band energies, 24 runs (15 atoms, 162 k-points): from 9 s (bands at 56 k-points) to 2.7 min (bands at 735 k-points) on 16 vCPUs, summing to 30 min.", "BoltzTraP2, band interpolation and Boltzmann transport, 5 runs (15 atoms, 5 bands): from 5 s (56 irreducible k-points) to 57 s (2,940 irreducible k-points) on 4 vCPUs (AMD EPYC), summing to 94 s.", "BoltzTraP2, band interpolation and Boltzmann transport (15 atoms, 5 bands, 8,455 irreducible k-points): 3.4 min on 32 vCPUs (Intel Xeon).", "Together these used 10 vCPU-hours."]}}